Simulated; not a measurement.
{"series": "Core levels of the products of the adsorption of the hydrogen halides on bare bixbyite Y₂O₃(111)", "what_changes": "the halogen", "about": "These values are gathered from the members' own records, and the series may have further members that aren't given here. A pair of members is compared in the methods that have both. The methods disagree on it if two put it in opposite orders, each by more than any stated margin, and it's otherwise too close to tell if one is within that margin. Signs are counted likewise. A percentage is null where the mean size is within the margin. Agreement between methods doesn't show that they're right.", "quantities": [{"quantity": "shift of the named atom's line from the free molecule's, in eV", "methods_and_checks": ["Plane-wave PAW DFT in VASP 6.6.1, as the difference of total energies with and without a core hole, corrected on a surface for the hole's periodic images. Each functional takes the same structure, which r²SCAN+rVV10 in our DFT code relaxed, mostly from a learned potential's proposal. Each element's binding energies are tied to one measured line, so the functionals' agreement on their size shows little, and it's their changes between members that test them. The runs have a frozen core, and on our test molecules r²SCAN's 2p shifts of Al, Si, P and S were on average 6 to 7% larger than all-electron PySCF's, by up to 0.6 eV, and some metals' were off by as large a share or more. A small shift whose initial- and final-state parts nearly cancel can be off by a larger one. A member with unlike atoms of an element gives the sort that its note names. Unless the quantity names an element, that atom can be of another element from one member to the next, as the one that binds comes first. Outside metals each face has its own zero, its vacuum level, so a change of binding energy between faces includes that of their potentials, and spectra wouldn't show it as it stands. Members can differ in their site and coverage, and their own records have the known errors."], "members": [{"member": "HCl", "note": "2p3/2 of Cl, bonded to 3 Y of the surface; counted from free HCl's Cl bonded to H; its sort is unchecked against measurements", "r²SCAN": -4.01, "HSE06": -4.03, "PBEsol": -3.98}, {"member": "HBr", "note": "3d5/2 of Br, bonded to 3 Y of the surface; counted from free HBr's Br bonded to H; its sort is unchecked against measurements", "r²SCAN": -3.62, "HSE06": -3.62, "PBEsol": -3.58}], "agreement": {"margin": 0.1, "all methods": {"on_each_member's_sign": {"agree": 2, "disagree": 0}, "on_each_pair's_order": {"agree": 1, "disagree": 0}}, "HSE06 against r²SCAN": {"on_each_member's_sign": {"agree": 2, "disagree": 0}, "on_each_pair's_order": {"agree": 1, "disagree": 0}, "mean_difference": -0.01, "mean_absolute_difference_as_percent_of_the_mean_size": 0.3, "mean_absolute_difference_in_changes_between_members_as_percent_of_their_mean_size": 5.1}, "PBEsol against r²SCAN": {"on_each_member's_sign": {"agree": 2, "disagree": 0}, "on_each_pair's_order": {"agree": 1, "disagree": 0}, "mean_difference": 0.035, "mean_absolute_difference_as_percent_of_the_mean_size": 0.9, "mean_absolute_difference_in_changes_between_members_as_percent_of_their_mean_size": 2.6}}}, {"quantity": "shift from the substrate's own line, of a surface atom that the species has changed, in eV", "methods_and_checks": ["Plane-wave PAW DFT in VASP 6.6.1, as the difference of total energies with and without a core hole, corrected on a surface for the hole's periodic images. Each functional takes the same structure, which r²SCAN+rVV10 in our DFT code relaxed, mostly from a learned potential's proposal. Each element's binding energies are tied to one measured line, so the functionals' agreement on their size shows little, and it's their changes between members that test them. The runs have a frozen core, and on our test molecules r²SCAN's 2p shifts of Al, Si, P and S were on average 6 to 7% larger than all-electron PySCF's, by up to 0.6 eV, and some metals' were off by as large a share or more. A small shift whose initial- and final-state parts nearly cancel can be off by a larger one. A member with unlike atoms of an element gives the sort that its note names. Unless the quantity names an element, that atom can be of another element from one member to the next, as the one that binds comes first. Outside metals each face has its own zero, its vacuum level, so a change of binding energy between faces includes that of their potentials, and spectra wouldn't show it as it stands. Members can differ in their site and coverage, and their own records have the known errors."], "members": [{"member": "HCl", "note": "3d5/2 of surface Y bonded to 5 O, and to Cl of the species; its sort is unchecked against measurements", "r²SCAN": 0.33, "HSE06": 0.33, "PBEsol": 0.3}, {"member": "HBr", "note": "3d5/2 of surface Y bonded to 5 O, and to Br of the species; its sort is unchecked against measurements", "r²SCAN": 0.29, "HSE06": 0.29, "PBEsol": 0.26}], "agreement": {"margin": 0.1, "all methods": {"on_each_member's_sign": {"agree": 2, "disagree": 0}, "on_each_pair's_order": {"agree": 0, "disagree": 0, "too_close_to_tell": 1}}, "HSE06 against r²SCAN": {"on_each_member's_sign": {"agree": 2, "disagree": 0}, "on_each_pair's_order": {"agree": 0, "disagree": 0, "too_close_to_tell": 1}, "mean_difference": 0.0, "mean_absolute_difference_as_percent_of_the_mean_size": 0.0, "mean_absolute_difference_in_changes_between_members_as_percent_of_their_mean_size": null}, "PBEsol against r²SCAN": {"on_each_member's_sign": {"agree": 2, "disagree": 0}, "on_each_pair's_order": {"agree": 0, "disagree": 0, "too_close_to_tell": 1}, "mean_difference": -0.03, "mean_absolute_difference_as_percent_of_the_mean_size": 9.7, "mean_absolute_difference_in_changes_between_members_as_percent_of_their_mean_size": null}}}]}